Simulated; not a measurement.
{"formula": "La3ScTe4", "space_group": "Cmmm", "property": "band gap", "method": {"name": "HSE06, without phonons or spin–orbit coupling", "program": "dft", "known_error": "In our tests HSE06 closed several narrow gaps, of up to 0.3 eV, and an optical one of 0.75 eV. A zero can also be false where the real crystal has a lower symmetry."}, "notes": ["The calculation keeps the crystal's symmetry, so it could miss a gap that needs orbitals or charges to order, or atoms to pair."], "values": {"band_gap_eV": 0.0, "band_gap_with_spin_orbit_eV": null}, "structure": {"cell": {"a": 8.985, "b": 12.658, "c": 4.452}, "sites": [["La", "2a", 0, 0, 0], ["La", "4f", 0.25, 0.25, 0.5], ["Sc", "2b", 0.5, 0, 0], ["Te", "4h", 0.2712, 0, 0.5], ["Te", "4i", 0, 0.261, 0]], "relaxed_in": "r²SCAN+rVV10", "starting_structure": "a calculated one from the Alexandria database"}, "ground_state": {"method": "r²SCAN+rVV10", "program": "dft", "energy_above_hull_meV_per_atom": 56, "band_gap_eV": 0.0, "band_gap_with_spin_orbit_eV": 0.0, "magnetic_order": "none"}, "notes_on_the_results": {"notes": ["HSE06 with spin–orbit coupling wasn't run, since so plain a metal would have no gap with it either."]}, "run_times": {"this_property": ["HSE06 single point with band energies (8 atoms, 54 k-points, bands at 12 k-points): 28 s on 16 vCPUs (AMD EPYC)."]}}